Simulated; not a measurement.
{"formula": "BaSm2O4", "space_group": "Pnma", "property": "band gap", "method": {"name": "HSE06, without phonons or spin–orbit coupling", "program": "our DFT code"}, "notes": ["Real 4f levels can lie within the gap, and absorb light below it.", "The remaining notes are on the crystal's structure and ground state.", "Sm is calculated as trivalent, with its 4f electrons held in the core, so their moment and levels are left out. Its PAW file is pslibrary's, regenerated with an added f projector that was set by agreement with VASP.", "Sm's empty 4f level may really lie below the conduction band, and narrow the gap."], "caution": "The crystal's structure or ground state is in some doubt; see the notes after the results.", "values": {"band_gap_eV": 4.62, "gap_type": "direct", "valence_top_at": "Γ", "conduction_bottom_at": "Γ", "least_direct_gap_eV": 4.62}, "structure": {"cell": {"a": 10.553, "b": 3.554, "c": 12.365}, "sites": [["Ba", "4c", 0.2483, 0.25, 0.1479], ["Sm", "4c", 0.0779, 0.25, 0.3888], ["Sm", "4c", 0.0765, 0.25, 0.8888], ["O", "4c", 0.0709, 0.25, 0.5759], ["O", "4c", 0.2888, 0.25, 0.8333], ["O", "4c", 0.3795, 0.25, 0.5184], ["O", "4c", 0.484, 0.25, 0.2827]], "relaxed_in": "r²SCAN", "starting_structure": "a calculated one from the Materials Project"}, "ground_state": {"method": "r²SCAN", "program": "our DFT code", "energy_above_hull_meV_per_atom": 0, "band_gap_eV": 3.67, "magnetic_order_without_4f_moments": "none"}, "notes_on_the_results": {"notes": ["The remaining notes are on the crystal's structure and ground state.", "Learned potentials relaxed some other structures of this formula and put them higher, and DFT didn't calculate them, so one may still be lower."], "on_the_method": {"known_error": "In our tests on crystals other than halides to which it gave 4 to 6 eV, HSE06 missed 14 measured band gaps by 0.4 eV on average, nearly always too narrow, and 28 edges of absorption by as much, either way."}}, "run_times": {"this_property": ["Our DFT code, HSE06 single point with band energies (28 atoms, 12 k-points, bands at 5 k-points): 4.5 min on 16 vCPUs (AMD EPYC)."]}}